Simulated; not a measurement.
{"formula": "CrMn2Co3", "space_group": "Cmmm", "property": "Bader charges", "method": {"name": "r²SCAN, with Bader's analysis of the density", "program": "our DFT code", "known_error": "In our tests on over 100 crystals, our DFT code's and VASP's mean charges of an element differed by 0.01 e in the median, and by about 0.3 e at most, in perchlorates, where our DFT code's match a calculation with all the electrons."}, "notes": ["A Bader charge is not an oxidation state: in a salt it's usually smaller, and in an alloy it also counts how the atoms share the space.", "Our own script averages the atoms' charges, and gives any maximum of the density on a bond between two like atoms of a non-metal or metalloid to those atoms.", "Electrons between the atoms, as in an electride, count as an atom's unless the density has a maximum there.", "The remaining notes are on the crystal's structure and ground state.", "r²SCAN puts the magnetic metals Cr, Fe and Co too low in energy beside many of their compounds, so one that has been made can seem unstable, most of all where that element is among its competing phases.", "r²SCAN can give a metal moments that are too large, or that the real one lacks, and can choose the wrong order.", "r²SCAN's large moments on Mn made several metals' volumes over 5% too large in our tests."], "values": {"mean_charges_e": {"Cr": 0.64, "Mn": 0.47, "Co": -0.53}, "mean_basin_volumes_Å3": {"Cr": 10.1, "Mn": 10.7, "Co": 12.5}}, "structure": {"cell": {"a": 4.013, "b": 12.032, "c": 5.72}, "sites": [["Cr", "4i", 0, 0.3324, 0], ["Mn", "2a", 0, 0, 0], ["Mn", "2d", 0, 0, 0.5], ["Mn", "4j", 0, 0.3333, 0.5], ["Co", "4l", 0, 0.5, 0.2431], ["Co", "8n", 0, 0.1681, 0.2423]], "relaxed_in": "r²SCAN", "starting_structure": "a calculated one from the Alexandria database"}, "ground_state": {"method": "r²SCAN", "program": "our DFT code", "energy_above_hull_meV_per_atom": 107, "magnetic_order": "ferromagnetic"}, "run_times": {"this_property": ["Our DFT code, r²SCAN single point with Bader charges (12 atoms, 576 k-points, spin-polarised): 87 s on 16 vCPUs (Intel Xeon)."]}}